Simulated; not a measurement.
{"formula": "Ti4AuSi4", "space_group": "C2/m", "property": "electric field gradients and quadrupole couplings", "method": {"name": "r²SCAN", "program": "dft", "known_error": "These runs use's own PAW data, which differ from the ground state's."}, "notes": ["The gradients are for atoms at rest. Vzz is the tensor's principal value of largest size. A coupling is the size of eQVzz/h, for the isotope's tabulated quadrupole moment Q (Stone, IAEA, INDC(NDS)-0833, 2021). A site's number counts its element's sites in the structure's order.", "Spin–orbit coupling is left out, which can move the gradients at and beside Au. In our tests it moved some heavy elements' by next to nothing, and Bi's in Bi₂Se₃ by over half."], "caution": "Some of these results are doubtful; see the notes after them.", "structure": {"cell": {"a": 9.318, "b": 3.703, "c": 8.524, "beta": 111.33}, "sites": [["Ti", "4i", 0.1004, 0, 0.3832], ["Ti", "4i", 0.2444, 0, 0.8345], ["Au", "2a", 0, 0, 0], ["Si", "4i", 0.3757, 0, 0.3911], ["Si", "4i", 0.4558, 0, 0.1626]], "relaxed_in": "r²SCAN", "starting_structure": "a guess, made by putting other elements into a known structure and scaling its cell"}, "values": {"sites": {"Ti1": {"Vzz_1e21_V_per_m2": -2.08, "asymmetry": 0.41, "isotope": "49Ti", "quadrupole_coupling_size_MHz": 12.4, "highest_NQR_line_MHz": 2.62}, "Ti2": {"Vzz_1e21_V_per_m2": -1.52, "asymmetry": 0.59, "isotope": "49Ti", "quadrupole_coupling_size_MHz": 9.07, "highest_NQR_line_MHz": 1.87}, "Au": {"Vzz_1e21_V_per_m2": 5.82, "asymmetry": 0.9, "Vzz_axis": "at 50° to its shortest bond (to Si)", "isotope": "197Au", "quadrupole_coupling_size_MHz": 76.9, "highest_NQR_line_MHz": 43.3}, "Si1": {"Vzz_1e21_V_per_m2": -1.22, "asymmetry": 0.16}, "Si2": {"Vzz_1e21_V_per_m2": 3.09, "asymmetry": 0.41}}}, "ground_state": {"method": "r²SCAN", "program": "dft", "energy_above_hull_meV_per_atom": 47, "magnetic_order": "none"}, "notes_on_the_results": {"notes": ["By Löwdin's projections in the DFT code, Au's d orbitals hold 9.49 electrons, and dxy + dx²−y² − (dxz + dyz)/2 − dz² is +0.05, with z along the axis of Vzz. These counts move charge from anions to cations, so they compare only between sites with like neighbours, and to about 0.03 electron. A positive imbalance makes Vzz more positive, but uneven p orbitals, which aren't counted, often outweigh it.", "The gradient at Au is less sure than the known error says. Those of linear gold(I) were 11 to 38% too small, and those of square-planar gold(III) up to 1.9 mm/s off, most of all where the measured one is near zero.", "At Ti1, Ti2, Si1 and Si2, a coarser mesh of k-points may change the gradient by up to a quarter, or by 0.04 × 10²¹ V/m² where it is small.", "Where the asymmetry is near 1, Vzz's sign and axis say little."]}, "run_times": {"this_property": ["r²SCAN single point with electric field gradients (9 atoms, 3,000 k-points): 64 s on 16 vCPUs (Intel Xeon).", "r²SCAN single point with electric field gradients on a coarser k-mesh as a check (9 atoms, 1,512 k-points): 1.9 min on 4 vCPUs (Intel Xeon).", "r²SCAN single point (9 atoms, 675 k-points): 11 s on 16 vCPUs (AMD EPYC).", "Together these used 28 vCPU-minutes."]}}